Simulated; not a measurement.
{"formula": "TaAu5", "space_group": "C2/m", "property": "plasma frequency and Fermi velocity", "method": {"name": "r²SCAN", "program": "The DFT code and BoltzTraP2 26.3.1", "known_error": "In our tests on 28 metals, its plasma frequencies missed the measured ones by 13% in the median and were mostly too high, most of all in the magnets Fe and FeSn, at 1.7 and 2.6 times the measured."}, "notes": ["BoltzTraP2 interpolated the bands from 1352 irreducible k-points. The sums over the Fermi surface are at 300 K, without spin–orbit coupling. The plasma frequency is Drude's, unscreened. All electrons are taken to have one mean free path λ, which isn't calculated. Correlations that make electrons heavier are left out."], "caution": "The crystal's structure or ground state is in some doubt; see the notes after the results.", "structure": {"cell": {"a": 12.309, "b": 2.862, "c": 6.222, "beta": 105.01}, "sites": [["Ta", "2a", 0, 0, 0], ["Au", "2c", 0, 0, 0.5], ["Au", "4i", 0.3346, 0, 0.6738], ["Au", "4i", 0.3396, 0, 0.161]], "relaxed_in": "r²SCAN", "starting_structure": "a calculated one from the Alexandria database"}, "values": {"plasma_frequency_eV": 4.59, "rms_fermi_velocity_1e5_m_per_s": 5.8, "resistivity_times_mean_free_path_1e-16_ohm_m2": 14.6, "lowest_plasma_frequency_eV": 3.28, "highest_plasma_frequency_eV": 5.72, "resistivity_times_mean_free_path_along_best_axis_1e-16_ohm_m2": 9.34, "resistivity_times_mean_free_path_along_worst_axis_1e-16_ohm_m2": 25.9}, "ground_state": {"method": "r²SCAN", "program": "dft", "energy_above_hull_meV_per_atom": 64, "magnetic_order": "none"}, "notes_on_the_results": {"notes": ["The plasma frequency is 5.72 eV along b, 4.44 along c and 3.28 normal to the bc plane, with a root mean square of 4.59. On their own k-mesh, these sums have 0.42 states per eV and atom at the Fermi level.", "The resistivity times λ is 9.34 × 10⁻¹⁶ Ω m² along b, 16.7 at 5° from c and 25.9 at 5° from the normal to the bc plane, with a harmonic mean of 14.6.", "The remaining notes are on the crystal's structure and ground state.", "Another structure of this formula, one from Alexandria in space group P4/mmm, lies 60 meV per atom below the crystal."]}, "run_times": {"this_property": ["r²SCAN single point with band energies (6 atoms, 525 k-points, bands at 181 k-points): 30 s on 4 vCPUs (Intel Xeon).", "r²SCAN single point with band energies, 5 runs (6 atoms, 525 k-points): from 8 s (bands at 676 k-points) to 20 s (bands at 557 k-points) on 16 vCPUs (Intel Xeon), summing to 70 s.", "BoltzTraP2, band interpolation and Boltzmann transport, 3 runs (6 atoms, 6 bands): from 5 s (181 irreducible k-points) to 10 s (1,352 irreducible k-points) on 4 vCPUs (AMD EPYC), summing to 20 s.", "Together these used 22 vCPU-minutes."]}}